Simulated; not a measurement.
{"property": "binding energies and charge levels of a defect pair", "host": "monoclinic HfO₂", "formula": "HfO2", "space_group": "P2_1/c", "defect": "Ba on a site of Hf next to F on a site of O", "symbol": "Ba_Hf–F_O", "method": "The defects' values and the gaps are calculated by DFT, and not measured. The main ones are the hybrid HSE06's, with PBE0's and r²SCAN's beside them where those were obtained. The program is the DFT code, a plane-wave PAW code, at 420 eV, with one mean-value k-point in each supercell. In every functional the cell is held at r²SCAN's lattice, and the host's sites and the distances between them are r²SCAN's. At each charge r²SCAN relaxed many starts in the small cell (sites, bonds made or broken, spins and random moves), and the best of those in the main cell. HSE06 then relaxed the best few at the charges that might be stable, with further starts where a carrier might settle on one atom. PBE0, whose gap is wider, relaxed HSE06's lowest states again. Charged cells have Kumagai and Oba's correction (Phys. Rev. B 89, 195205), by our own code, with the static permittivity. Band edges are the perfect crystal's in the same functional, a hybrid's from a coarse mesh plus r²SCAN's change to a fine one, and they aren't shifted to the measured gap. As a check of the size, r²SCAN's lowest structures were relaxed again in the large cell. There is no spin–orbit coupling, dispersion term or vibrational energy. Each run's spin is collinear and fixed. Open shells with no net spin were tried only on dangling bonds in a covalent crystal, or where some moments had turned over by themselves. Holes on separate anions were mostly tried only with parallel spins, so their net spin is undecided.", "known_error": "Against 60 measured levels of pairs, most of them in Si and none a deep one in an oxide, this method's HSE06 missed by 0.09 eV on average and by at most 0.42, so close levels or spins may be in the wrong order, and 14 of the 60 came out metastable or at or beyond a band's edge. Against 18 measured binding energies HSE06 missed by 0.21 eV on average and by at most 0.74, nearly always binding too strongly. Other functionals' values weren't checked against measurements. Levels in wide-gap oxides and nitrides are probably less sure, since they move with the share of exact exchange. The large cell moved about 95% of r²SCAN's levels and bindings by 0.09 eV or less, though it tends to move a layered host's further. Searching 61 defects again, with three times the random moves, found a lower state in HSE06 for 5 of them, by 0.2 to 0.5 eV, and at 7 of 183 stable charges.", "definitions": "The two parts are nearest neighbours of their kinds of site, and an interstitial lies beside its partner or on an atom beside it. A binding energy is the separate parts' energy less the pair's, so it's positive where they attract. At a fixed charge the parts share it in the cheapest way that their counted states allow, which may leave a hole (h⁺) or an electron (e⁻) to the crystal. At a given Fermi level each has its own stable charge, and electrons come and go at that level. A neutral defect is the lowest of its neutral state and its charged ones with their carriers given to the crystal, at the band's edge or self-trapped. Each charge has the lowest sites, shape and spin that were found for it, so a level may join states on unlike sites. Levels are thermodynamic. Stable charges, structures and unlabelled values are HSE06's. A level at or just beyond an edge is of a localised state, and may lie inside the real gap, above all where HSE06's is too narrow. Another functional's values are for the same charges, from its own valence band, and may lie outside its own gap. They're left out where no such state was obtained in it, or its lowest isn't counted. A state isn't counted if a carrier has over 30% of its weight spread on the far half of the atoms, so shallow, hydrogen-like levels are missing, and such a donor or acceptor shows as charged across the gap. Nor is one in which the host breaks down at an extreme charge, by joining its anions with more holes than the parts bring or by further atoms leaving their sites, though most that have a milder charge's shape do count, as do most pairs with v_O at +2. Such states weren't searched in full. A state's energy is its cell's less the perfect cell's, with its electrons exchanged at the valence band's top and no reservoir for its atoms. Its nearest atoms are in Å from its middle. An atom's moment is the spin in its share of the cell, which can be a neighbour's dangling bond's. A small v is a vacancy.", "notes_with_values_in_HSE06_unless_they_name_another_method": ["Some of these results are doubtful; see the notes after them."], "band_gap_eV": {"HSE06": 5.69, "PBE0": 6.45, "r2SCAN": 4.59}, "binding_energies": {"at_fixed_charge": [{"reaction": "Ba_Hf(+1) + F_O(+1) → Ba_Hf–F_O(+2)", "binding_eV": {"HSE06": 0.44, "r2SCAN": 0.39}}, {"reaction": "Ba_Hf(0) + F_O(+1) → Ba_Hf–F_O(+1)", "binding_eV": {"HSE06": 0.64, "PBE0": 0.65, "r2SCAN": 0.63, "r2SCAN_in_the_large_cell": 0.66}}, {"reaction": "Ba_Hf(-2) + F_O(+1) → Ba_Hf–F_O(-1)", "binding_eV": {"HSE06": 1.02, "PBE0": 1.02, "r2SCAN": 1.0, "r2SCAN_in_the_large_cell": 1.04}}, {"reaction": "Ba_Hf(-2) + F_O(-1) → Ba_Hf–F_O(-3)", "binding_eV": {"HSE06": 0.98, "PBE0": 1.0, "r2SCAN": 0.92}}], "by_fermi_level_in_HSE06": [{"fermi_level": "the host's own trapped hole's", "reaction": "Ba_Hf(+1) + F_O(+1) → Ba_Hf–F_O(+2)", "doubt": "Undecided, since in HSE06 it would move by -0.7 eV with the rearranged states that aren't counted.", "binding_eV": {"HSE06": 0.44}}, {"fermi_level": "mid-gap", "reaction": "Ba_Hf(-2) + F_O(+1) → Ba_Hf–F_O(-1)", "binding_eV": {"HSE06": 1.02}}, {"fermi_level": "the conduction band's bottom", "reaction": "Ba_Hf(-2) + F_O(-1) → Ba_Hf–F_O(-3)", "binding_eV": {"HSE06": 0.98}}], "between_neutral_defects_in_HSE06": {"binding_eV": {"HSE06": 4.74}, "with_their_carriers_in_the_crystal": []}, "further_apart_in_r2SCAN": {"charge": -1, "about": "Some pairings beyond nearest neighbours, on the nearest pair's kinds of site, each relaxed once at its spin, with no search. A negative energy means that it's bound more strongly.", "pairings": [{"sites_apart_Å": 3.57, "energy_above_the_nearest_pair_eV": {"r2SCAN": 0.58}}, {"sites_apart_Å": 3.73, "energy_above_the_nearest_pair_eV": {"r2SCAN": 0.75}}, {"sites_apart_Å": 3.92, "energy_above_the_nearest_pair_eV": {"r2SCAN": 0.65}}, {"sites_apart_Å": 4.28, "energy_above_the_nearest_pair_eV": {"r2SCAN": 0.69}}, {"sites_apart_Å": 4.52, "energy_above_the_nearest_pair_eV": {"r2SCAN": 0.68}}, {"sites_apart_Å": 4.77, "energy_above_the_nearest_pair_eV": {"r2SCAN": 0.56}}, {"sites_apart_Å": 4.87, "energy_above_the_nearest_pair_eV": {"r2SCAN": 0.78}}, {"sites_apart_Å": 4.98, "energy_above_the_nearest_pair_eV": {"r2SCAN": 0.71}}]}}, "stable_charges_in_HSE06": [2, 1, -1, -3], "charge_transition_levels": [{"transition": "(+2/+1)", "above_valence_band_eV": {"HSE06": 0.51, "r2SCAN": -0.1}, "below_conduction_band_in_HSE06_eV": 5.17}, {"transition": "(+1/-1)", "above_valence_band_eV": {"HSE06": 1.38, "PBE0": 1.76, "r2SCAN": 0.61, "r2SCAN_in_the_large_cell": 0.62}, "below_conduction_band_in_HSE06_eV": 4.31}, {"transition": "(-1/-3)", "above_valence_band_eV": {"HSE06": 5.6, "PBE0": 6.0, "r2SCAN": 4.77, "r2SCAN_in_the_large_cell": 4.78}, "below_conduction_band_in_HSE06_eV": 0.08}], "levels_of_metastable_charges_between": [{"transition": "(+1/0)", "above_valence_band_eV": {"HSE06": 1.43, "r2SCAN": 0.52}, "below_conduction_band_in_HSE06_eV": 4.26}, {"transition": "(0/-1)", "above_valence_band_eV": {"HSE06": 1.33, "r2SCAN": 0.7}, "below_conduction_band_in_HSE06_eV": 4.36}, {"transition": "(-2/-3)", "above_valence_band_eV": {"HSE06": 5.51, "r2SCAN": 4.69}, "below_conduction_band_in_HSE06_eV": 0.18}], "parts_alone": {"Ba_Hf": {"stable_charges_in_HSE06": [1, 0, -2], "charge_transition_levels": [{"transition": "(+1/0)", "above_valence_band_eV": {"HSE06": 0.71, "r2SCAN": 0.14}, "below_conduction_band_in_HSE06_eV": 4.97}, {"transition": "(0/-2)", "above_valence_band_eV": {"HSE06": 1.57, "PBE0": 1.95, "r2SCAN": 0.79, "r2SCAN_in_the_large_cell": 0.81}, "below_conduction_band_in_HSE06_eV": 4.12}], "levels_of_metastable_charges_between": [{"transition": "(0/-1)", "above_valence_band_eV": {"HSE06": 1.62, "PBE0": 2.01, "r2SCAN": 0.71, "r2SCAN_in_the_large_cell": 0.7}, "below_conduction_band_in_HSE06_eV": 4.06}, {"transition": "(-1/-2)", "above_valence_band_eV": {"HSE06": 1.51, "PBE0": 1.89, "r2SCAN": 0.88, "r2SCAN_in_the_large_cell": 0.92}, "below_conduction_band_in_HSE06_eV": 4.18}]}, "F_O": {"stable_charges_in_HSE06": [1, 0, -1], "charge_transition_levels": [{"transition": "(+1/0)", "above_valence_band_eV": {"HSE06": 5.53, "PBE0": 5.93}, "below_conduction_band_in_HSE06_eV": 0.16}, {"transition": "(0/-1)", "above_valence_band_eV": {"HSE06": 5.65, "PBE0": 6.05}, "below_conduction_band_in_HSE06_eV": 0.04}]}}, "states": [{"method": "HSE06", "charge": 2, "stable_for_fermi_levels_eV": [0.0, 0.51], "net_spin_μB": 1, "structure": "One O lies between the sites, with 1 O at 1.45 Å, 3 Hf at 2.08 to 2.82 Å and 1 Ba at 2.71 Å. One Ba lies 0.56 Å from a 7-fold site of Hf, with 1 F at 2.40 Å and 8 O at 2.45 to 3.24 Å. One F lies on a 3-fold site of O, with 2 Hf at 2.07 to 2.21 Å, 1 Ba at 2.40 Å and 3 O at 2.42 to 2.61 Å. A 3-fold site of O is empty, 1.14 Å from the O, 1.58 Å from the Ba and 3.07 Å from the F. Its largest moments, in μB, are 0.66 on O and 0.28 on O.", "energy_eV": {"HSE06": 9531.197}, "of_which_Kumagai_Oba_correction_eV": 0.298, "nearest_atoms": ["O 1.26 -1.09 0.62", "Ba -1.15 -0.14 -0.18", "F -0.32 2.05 -0.69", "O 2.54 -1.12 1.28", "Hf 1.52 2.96 -0.43", "Hf 1.40 -2.65 -0.74", "Hf 0.93 -0.06 2.44", "Hf -1.08 2.52 -2.72", "O 0.69 3.52 -2.33", "O -2.58 -1.44 -1.69", "O -2.74 -1.47 1.24", "O -0.69 0.94 2.05", "O 0.24 4.38 0.26", "O 0.46 -1.55 -2.23", "O -2.59 1.38 -1.78", "O 2.00 1.44 0.99", "O 2.91 -1.27 -1.46", "O -0.49 -3.27 -0.69", "O -2.13 3.98 -1.45", "O -0.24 -1.67 2.87", "O 2.09 -3.74 0.92", "O -3.14 1.41 1.04", "Hf 3.61 0.31 -0.07", "O 0.08 0.94 -3.30", "O -4.60 -1.53 -2.36"], "next_state_found": {"method": "HSE06", "higher_by_eV": {"HSE06": 0.86}, "net_spin_μB": 3, "structure": "One Ba lies 0.43 Å from a 7-fold site of Hf, with 7 O at 2.42 to 3.15 Å and 1 F at 2.55 Å. One F lies on a 3-fold site of O, with 2 Hf at 2.11 to 2.17 Å, 1 Ba at 2.55 Å and 4 O at 2.61 to 2.70 Å. Those two atoms are 2.55 Å apart. Its largest moments, in μB, are 0.68 on O, 0.67 on O, 0.49 on O, 0.46 on O, 0.28 on O and 0.25 on O."}}, {"method": "HSE06", "charge": 1, "stable_for_fermi_levels_eV": [0.51, 1.38], "net_spin_μB": 0, "structure": "One O lies between the sites, with 1 O at 1.44 Å, 3 Hf at 2.08 to 2.81 Å and 1 Ba at 2.68 Å. One Ba lies 0.58 Å from a 7-fold site of Hf, with 8 O at 2.37 to 3.33 Å and 1 F at 2.38 Å. One F lies 0.32 Å from a 3-fold site of O, with 2 Hf at 2.07 to 2.21 Å, 1 Ba at 2.38 Å and 3 O at 2.41 to 2.62 Å. A 3-fold site of O is empty, 1.17 Å from the O, 1.52 Å from the Ba and 3.10 Å from the F.", "energy_eV": {"HSE06": 9531.709}, "of_which_Kumagai_Oba_correction_eV": 0.083, "nearest_atoms": ["O 1.27 -1.12 0.62", "Ba -1.10 -0.12 -0.15", "F -0.36 2.08 -0.70", "O 2.55 -1.14 1.27", "Hf 1.50 2.95 -0.46", "Hf 1.40 -2.67 -0.76", "Hf 0.92 -0.07 2.44", "Hf -1.13 2.47 -2.73", "O -2.39 -1.43 -1.65", "O 0.67 3.49 -2.36", "O -2.74 -1.47 1.20", "O -0.71 0.92 2.11", "O 0.23 4.37 0.24", "O -2.63 1.35 -1.78", "O 0.49 -1.58 -2.26", "O 1.97 1.41 0.97", "O 2.92 -1.28 -1.48", "O -2.16 3.96 -1.47", "O -0.25 -1.69 2.85", "O -0.46 -3.34 -0.72", "O 2.08 -3.77 0.90", "Hf 3.59 0.29 -0.08", "O -3.14 1.40 1.03", "O 0.06 0.91 -3.30"], "next_state_found": {"method": "HSE06", "higher_by_eV": {"HSE06": 0.73}, "net_spin_μB": 2, "structure": "One Ba lies 0.42 Å from a 7-fold site of Hf, with 1 F at 2.40 Å and 8 O at 2.42 to 3.36 Å. One F lies on a 3-fold site of O, with 2 Hf at 2.06 to 2.21 Å, 1 Ba at 2.40 Å and 3 O at 2.41 to 2.65 Å. Those two atoms are 2.40 Å apart. Its largest moments, in μB, are 0.63 on O, 0.50 on O, 0.45 on O and 0.31 on O."}}, {"method": "HSE06", "charge": 0, "stable_for_fermi_levels_eV": null, "net_spin_μB": 1, "structure": "One Ba lies 0.40 Å from a 7-fold site of Hf, with 7 O at 2.37 to 3.26 Å and 1 F at 2.39 Å. One F lies 0.32 Å from a 3-fold site of O, with 2 Hf at 2.06 to 2.20 Å, 1 Ba at 2.39 Å and 3 O at 2.40 to 2.67 Å. Those two atoms are 2.39 Å apart. Of the host's other atoms, these have drawn together: O–Hf from 3.57 to 2.88 Å. Its largest moments, in μB, are 0.50 on O and 0.45 on O.", "energy_eV": {"HSE06": 9533.138}, "of_which_Kumagai_Oba_correction_eV": 0}, {"method": "HSE06", "charge": -1, "stable_for_fermi_levels_eV": [1.38, 5.6], "net_spin_μB": 0, "structure": "One F lies 0.31 Å from a 3-fold site of O, with 2 Hf at 2.06 to 2.19 Å, 2 O at 2.40 to 2.57 Å and 1 Ba at 2.41 Å. One Ba lies on a 7-fold site of Hf, with 6 O at 2.33 to 2.58 Å and 1 F at 2.41 Å. Those two atoms are 2.41 Å apart.", "energy_eV": {"HSE06": 9534.469}, "of_which_Kumagai_Oba_correction_eV": 0.107, "nearest_atoms": ["F 0.57 -1.01 -0.32", "Ba -0.57 1.01 0.32", "Hf 2.41 -1.88 -0.04", "Hf -0.24 -1.42 -2.32", "O 1.60 1.78 0.69", "O -1.52 2.51 -1.27", "O 1.57 -2.45 -1.96", "O -1.95 2.55 1.68", "O 0.22 0.11 2.54", "O -1.82 -0.36 -1.42", "O 1.13 -3.32 0.66", "O -2.35 -0.41 1.51", "O -1.26 -2.92 -1.05", "O 0.94 0.15 -2.87"], "next_state_found": {"method": "HSE06", "higher_by_eV": {"HSE06": 0.05}, "net_spin_μB": 0, "structure": "One Ba lies on a 7-fold site of Hf, with 6 O at 2.33 to 2.58 Å and 1 F at 2.54 Å. One F lies 0.30 Å from a 3-fold site of O, with 2 Hf at 2.15 to 2.16 Å, 1 Ba at 2.54 Å and 5 O at 2.58 to 2.79 Å. Those two atoms are 2.54 Å apart."}}, {"method": "HSE06", "charge": -2, "stable_for_fermi_levels_eV": null, "net_spin_μB": 1, "structure": "One Ba lies 0.43 Å from a 7-fold site of Hf, with 7 O at 2.33 to 3.20 Å and 1 F at 2.44 Å. One F lies between the sites, with 2 Hf at 2.04 to 2.28 Å, 3 O at 2.29 to 2.50 Å and 1 Ba at 2.44 Å. A 3-fold site of O is empty, 1.71 Å from the Ba and 1.08 Å from the F. Those two atoms are 2.44 Å apart. Its largest moments, in μB, are 0.26 on Hf.", "energy_eV": {"HSE06": 9540.168}, "of_which_Kumagai_Oba_correction_eV": 0.358}, {"method": "HSE06", "charge": -3, "stable_for_fermi_levels_eV": [5.6, 5.69], "net_spin_μB": 0, "structure": "One Ba lies 0.49 Å from a 7-fold site of Hf, with 8 O at 2.34 to 3.35 Å and 1 F at 2.50 Å. One F lies between the sites, with 2 Hf at 2.04 to 2.27 Å, 3 O at 2.26 to 2.59 Å and 1 Ba at 2.50 Å. A 3-fold site of O is empty, 1.67 Å from the Ba and 1.19 Å from the F. Those two atoms are 2.50 Å apart.", "energy_eV": {"HSE06": 9545.679}, "of_which_Kumagai_Oba_correction_eV": 0.777, "nearest_atoms": ["Ba -0.87 0.89 -0.55", "F 0.37 -0.94 0.61", "Hf 1.75 -1.45 -0.82", "Hf 1.28 0.68 1.91", "O -0.05 -0.67 2.81", "O -0.10 3.05 -1.05", "O -2.10 -0.58 -1.97", "O -0.05 -2.63 -1.14", "O -0.37 1.79 1.74", "O 2.90 -0.46 0.93", "O -2.45 2.26 -2.12", "O -2.47 -0.59 0.93", "O 0.86 -0.83 -2.62", "O -2.88 2.29 0.73", "O -0.49 -3.39 1.56", "Hf -1.64 -1.88 2.32", "O 2.36 -2.96 0.64"], "next_state_found": {"method": "HSE06", "higher_by_eV": {"HSE06": 0.34}, "net_spin_μB": 0, "structure": "One F lies 0.35 Å from a 3-fold site of O, with 2 Hf at 2.13 to 2.15 Å, 4 O at 2.38 to 2.71 Å and 1 Ba at 2.40 Å. One Ba lies on a 7-fold site of Hf, with 6 O at 2.32 to 2.58 Å and 1 F at 2.40 Å. Those two atoms are 2.40 Å apart."}}, {"method": "HSE06", "charge": -4, "stable_for_fermi_levels_eV": null, "net_spin_μB": 1, "structure": "One F lies between the sites, with 2 Hf at 2.04 to 2.30 Å, 3 O at 2.27 to 2.50 Å and 1 Ba at 2.44 Å. One Ba lies 0.50 Å from a 7-fold site of Hf, with 8 O at 2.33 to 3.32 Å and 1 F at 2.44 Å. A 3-fold site of O is empty, 1.11 Å from the F and 1.65 Å from the Ba. Those two atoms are 2.44 Å apart. Its largest moments, in μB, are 0.28 on Hf.", "energy_eV": {"HSE06": 9551.826}, "of_which_Kumagai_Oba_correction_eV": 1.339}, {"method": "HSE06", "charge": -5, "stable_for_fermi_levels_eV": null, "net_spin_μB": 0, "structure": "One Ba lies 0.50 Å from a 7-fold site of Hf, with 8 O at 2.33 to 3.35 Å and 1 F at 2.43 Å. One F lies between the sites, with 2 Hf at 2.03 to 2.35 Å, 3 O at 2.26 to 2.48 Å and 1 Ba at 2.43 Å. A 3-fold site of O is empty, 1.63 Å from the Ba and 1.10 Å from the F. Those two atoms are 2.43 Å apart.", "energy_eV": {"HSE06": 9557.91}, "of_which_Kumagai_Oba_correction_eV": 2.047}], "search": {"charges_tried": [-5, -4, -3, -2, -1, 0, 1, 2], "r2SCAN_relaxations_in_the_small_cell": 413, "r2SCAN_relaxations_in_the_main_cell": 47, "HSE06_relaxations": 36}, "host_crystal": {"lattice": "relaxed in r²SCAN", "primitive_cell_Å": ["5.1140 0.0000 -0.0063", "0.0000 5.1815 0.0000", "-0.8642 0.0000 5.2243"], "atoms_Å": ["Hf 0.8923 0.2168 1.5230", "Hf 3.3574 4.9648 3.6950", "Hf 3.7896 2.8075 1.0828", "Hf 0.4602 2.3740 4.1351", "O -0.1845 3.8465 2.7241", "O 4.4343 1.3350 2.4938", "O 4.0022 1.2557 5.1060", "O 0.2476 3.9258 0.1120", "O 1.6318 0.8613 3.4243", "O 2.6180 4.3202 1.7937", "O 2.1859 3.4521 4.4058", "O 2.0639 1.7294 0.8121"], "static_permittivity_in_r2SCAN_xx_yy_zz": [19.8, 18.3, 15.0], "supercells": {"small": {"atoms": 96, "nearest_image_Å": 10.6}, "main": {"atoms": 144, "nearest_image_Å": 12.4, "matrix": [[-1, 2, -1], [1, 2, 1], [2, -1, -1]], "k_point": [0.23, -0.23, -0.208]}, "large": {"atoms": 288, "nearest_image_Å": 15.9}}}, "notes_on_the_results": {"notes_with_values_in_HSE06_unless_they_name_another_method": ["Ba_Hf–F_O(+2) has more of the host's atoms off their sites than at -1, so its further carriers may be held by the rearranged host as much as by the defect.", "Ba_Hf–F_O(+2) wasn't searched in full, and its shape wasn't carried to further charges.", "Ba_Hf–F_O(+1) has more of the host's atoms off their sites than at -1, so its further carriers may be held by the rearranged host as much as by the defect.", "Ba_Hf(+1) has more of the host's atoms off their sites than at -2, so its further carriers may be held by the rearranged host as much as by the defect.", "Ba_Hf(+1) wasn't searched in full, and its shape wasn't carried to further charges or to pairs, so a pair's binding against it may be too weak.", "Ba_Hf(0) has more of the host's atoms off their sites than at -2, so its further carriers may be held by the rearranged host as much as by the defect.", "Ba_Hf(+2) has a state in which atoms of the host have joined or left their sites to take the further holes, which isn't counted. It would lie under the less positive charges for a Fermi level below 0.75 eV.", "As the cell gives it, F_O would also take the charge -2 within 0.3 eV of the conduction band. That isn't counted, as those electrons may be the host's own, and so may those of any level as near to that band.", "In HSE06 the host traps a hole by itself, 0.10 eV from the band's edge, so a further one that a defect holds no more than 0.05 eV deeper isn't counted."]}, "run_times": ["search of many r²SCAN relaxations, four at a time, in the small cell, 12 runs (96 atoms): 1,969 to 3,684 s each on 16 vCPUs (AMD EPYC).", "r²SCAN relaxation, in the main cell, 56 runs: 79 to 527 s each on 8 vCPUs (AMD EPYC, Intel Xeon).", "HSE06 band edges, in the primitive cell (12 atoms): 17 s on 32 vCPUs (AMD EPYC).", "r²SCAN band edges, in the primitive cell, 2 runs (12 atoms): 8 to 42 s each on 32 vCPUs (AMD EPYC).", "HSE06 relaxation, in the main cell, 37 runs: 7 to 42 s each on one H100.", "r²SCAN relaxation, in the large cell: 94 s on 32 vCPUs (AMD EPYC).", "r²SCAN relaxation, in the large cell, 3 runs: 7 to 9 s each on one H100.", "PBE0 relaxation, in the main cell, 4 runs: 6 to 7 s each on one H100.", "PBE0 band edges, in the primitive cell (12 atoms): 15 s on 32 vCPUs (AMD EPYC)."]}